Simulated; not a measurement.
{"material": "amorphous SiO₂/largely crystalline HfO₂ with an oxide layer of 50% B and 50% Ce", "family": "dipole layers between amorphous silica and largely crystalline hafnia", "design": {"dopant": "B", "codopant": "Ce", "share": 50}, "added_cations_1e14_per_cm2": {"B": 3.63, "Ce": 3.63}, "method": "Learned potentials made this structure. NEP89 quenched the two films, and PET-MAD relaxed them, and then, with every mass set to 25 u, melted the middle of the stack at 5000 K, held it at 3200 K for 4.5 ps, cooled it to 1400 K in 9 ps and then to 100 K, and relaxed it. r²SCAN at 500 eV (PAW, Γ point, dipole correction) then relaxed it for up to 12 steps, towards 0.12 eV/Å. Atoms tagged 0 stayed where the potentials put them, and those tagged 2 moved as one body. The undoped stacks' and crystalline oxides' values were calculated beforehand in the DFT code, with the same PAW files. A threshold shift is the vacuum step of a blank, which is the same stack with a layer of HfO₂, less this stack's.", "check_against_measurements": "This method missed its check: for six elements, differences between mean shifts were 0.32 V off, where 0.25 was allowed and predicting no change gives 0.44. That supports a large change's direction, and not its size. The other quantities are unchecked. No measured shift was compared for B. No measured shift was compared for Ce.", "limits": "There is no silicon channel, gate metal or fixed charge, and the layer was put at the interface by hand. The potentials have no explicit long-range electrostatics. PET-MAD's energies favour large dipoles more than r²SCAN's do, so it probably exaggerates differences between layers. The slab's free faces can set its gap. The melt's height is fixed by an assumed volume for each oxide, which the added thickness mostly repeats.", "note": "This is one small glass. Its step scatters from glass to glass by 0.6 to 1.2 V, depending on the layer, so only the mean of many is a prediction. A state's shares are as the DFT code divides it among the atoms, and another division would give other shares.", "zero_of_the_shifts": "The blank only adds HfO₂ to HfO₂, which should shift nothing, yet its vacuum step lies 0.26 ± 0.05 V from that of the stack with no layer, for an unknown cause. So the zero of these shifts is unsure by about that much, and those from the blank were mostly more negative than the measured ones.", "threshold_shift_of_all_cells_V": {"mean": -0.518, "standard_error": 0.064, "cells": 124, "mean_from_the_stack_with_no_layer": -0.257}, "r2SCAN": {"vacuum_step_hafnia_less_silica_eV": -0.356, "slab_gap_eV": 0.694, "highest_filled_state_shares": {"Si": 0.0, "O": 0.93, "Hf": 0.05, "B": 0.0, "Ce": 0.02}, "lowest_empty_state_shares": {"Si": 0.0, "O": 0.04, "Hf": 0.0, "B": 0.0, "Ce": 0.96}, "threshold_shift_V": -0.884, "largest_force_left_eV_per_angstrom": 1.123, "dopants": {"B": {"effective_coordination_number": 2.98, "oxygen_bond_angstrom": 1.379, "share_of_its_oxygens_on_Si": 0.17, "share_of_its_oxygens_on_Hf": 0.75}, "Ce": {"effective_coordination_number": 4.54, "oxygen_bond_angstrom": 2.211, "share_of_its_oxygens_on_Si": 0.32, "share_of_its_oxygens_on_Hf": 0.74}}, "Si_O_Si_bridges": 43, "oxygens_on_one_Si": 10, "O_O_bonds": 0}, "structure_from_the_learned_potentials": {"cell_angstrom": [10.5, 10.5, 29.0], "elements": "Si Si O O O O Si Si O Si Si Si O O Si O O O O O Si Si Si O Si Si O O Si Si O Si O O O O O Si Si O O O O O O O O O O O Si O Si O O O Si O O O Si O O O O O O O O Si Si O O O O O Hf Hf Hf O O O Hf O O O O O Hf O Hf O Hf O O O O Hf O O Hf O Hf Hf Hf O O Hf Hf O Hf O O O O O Hf O O O O O Hf Hf Hf O Hf O Hf O O O O O O Hf O O O O O Hf O Hf O O B O B O Ce O B B O O Ce O O O O Ce Ce O O O", "tags": "1110111010001000001010101001111100010000111001100100101001011110011001011121111112121222212121211222122211121122221211122121211222111122222211211111111111111111111111", "positions_angstrom": [[0.746, 9.688, 10.078], [8.512, 0.642, 9.202], [1.273, 8.383, 9.238], [2.651, 1.291, 7.269], [8.035, 4.009, 16.273], [5.5, 8.105, 12.106], [4.041, 8.757, 12.359], [8.625, 1.405, 6.159], [6.713, 5.992, 11.283], [2.862, 2.906, 7.199], [1.826, 6.92, 8.552], [10.411, 3.842, 6.11], [2.892, 7.803, 11.722], [6.499, 3.457, 7.432], [7.624, 4.631, 7.477], [4.256, 3.054, 6.278], [7.015, 5.874, 6.653], [8.949, 10.359, 5.737], [2.112, 6.033, 9.893], [7.37, 8.236, 5.611], [8.34, 8.833, 14.019], [3.783, 0.12, 7.306], [4.136, 3.175, 9.899], [3.461, 9.398, 6.275], [6.919, 7.546, 11.654], [7.291, 8.768, 8.817], [8.755, 1.414, 7.802], [2.723, 6.263, 16.148], [6.464, 0.882, 14.025], [6.926, 4.69, 10.367], [8.521, 8.376, 15.549], [2.082, 6.431, 11.505], [2.096, 7.242, 5.406], [6.136, 8.044, 7.927], [7.091, 1.838, 5.673], [3.57, 9.912, 19.609], [9.135, 4.276, 7.022], [0.604, 6.722, 5.893], [6.324, 7.329, 6.463], [3.176, 3.6, 8.658], [10.381, 5.688, 16.73], [0.506, 6.462, 11.915], [8.394, 1.587, 10.496], [7.843, 4.937, 9.04], [9.776, 2.42, 5.527], [7.524, 8.15, 10.278], [1.865, 0.386, 10.145], [1.421, 3.504, 6.692], [3.222, 7.095, 7.729], [9.305, 2.494, 12.96], [3.409, 7.758, 6.251], [8.639, 8.682, 7.858], [8.11, 2.292, 11.913], [4.869, 7.239, 5.742], [4.01, 10.116, 11.477], [10.0, 7.893, 5.628], [8.78, 8.806, 6.209], [0.394, 9.374, 11.644], [7.026, 10.352, 9.065], [7.853, 3.858, 11.437], [2.483, 3.755, 12.492], [3.928, 0.375, 16.593], [3.32, 3.287, 11.245], [5.224, 0.85, 7.082], [3.758, 9.966, 8.767], [2.8, 5.363, 12.526], [5.522, 4.005, 10.001], [0.204, 5.249, 5.273], [0.657, 6.54, 7.51], [3.494, 0.287, 10.119], [5.748, 2.313, 6.56], [9.864, 10.276, 9.468], [1.928, 9.427, 15.606], [3.121, 7.897, 17.996], [7.688, 2.454, 23.722], [0.994, 0.516, 18.092], [0.563, 2.311, 14.114], [4.567, 4.253, 19.547], [9.915, 7.914, 19.614], [3.517, 5.891, 19.362], [5.93, 6.74, 15.958], [2.438, 5.958, 23.716], [1.778, 6.313, 17.899], [10.13, 2.457, 23.665], [9.265, 5.868, 14.655], [7.69, 5.952, 23.717], [2.432, 9.458, 23.72], [10.084, 7.709, 21.708], [8.835, 7.706, 23.295], [6.108, 4.54, 18.237], [6.248, 9.454, 22.195], [4.872, 0.926, 14.035], [8.836, 0.703, 23.297], [8.312, 5.007, 19.11], [7.361, 4.2, 21.905], [8.701, 9.582, 19.964], [6.13, 9.247, 20.095], [3.582, 0.705, 23.295], [4.834, 0.704, 21.71], [7.363, 0.701, 21.909], [1.614, 2.371, 17.726], [4.834, 7.703, 21.708], [3.582, 7.706, 23.292], [3.584, 4.206, 23.296], [10.046, 0.638, 19.564], [5.433, 8.938, 17.798], [3.608, 2.52, 18.635], [0.998, 5.958, 22.189], [7.348, 9.406, 18.477], [0.68, 2.407, 20.061], [6.248, 5.952, 22.194], [7.362, 7.705, 21.907], [4.834, 4.204, 21.712], [10.085, 0.705, 21.709], [7.027, 1.453, 15.408], [10.131, 5.958, 23.662], [10.166, 4.126, 19.441], [0.466, 7.96, 17.88], [3.781, 9.051, 13.917], [2.112, 7.709, 21.901], [2.113, 0.708, 21.903], [8.902, 0.128, 17.652], [6.247, 2.451, 22.195], [8.44, 2.076, 16.651], [0.996, 9.458, 22.19], [6.061, 2.591, 20.074], [4.42, 8.173, 19.553], [10.126, 9.458, 23.664], [0.999, 2.457, 22.192], [2.437, 2.458, 23.721], [0.429, 6.053, 19.886], [6.195, 5.809, 20.1], [0.666, 9.439, 20.132], [0.868, 3.634, 12.255], [4.873, 9.454, 23.662], [8.835, 4.202, 23.292], [4.879, 2.454, 23.669], [4.881, 5.958, 23.668], [7.683, 9.454, 23.727], [2.113, 4.207, 21.905], [8.232, 7.626, 18.326], [4.488, 0.642, 18.421], [10.085, 4.203, 21.706], [3.109, 0.522, 14.764], [7.15, 9.903, 13.781], [1.5, 4.312, 18.377], [6.961, 5.108, 19.182], [10.084, 2.821, 17.78], [0.341, 9.932, 12.882], [9.846, 9.491, 13.745], [7.802, 6.071, 16.559], [1.2, 0.414, 13.355], [10.238, 5.237, 15.48], [7.045, 1.936, 19.386], [6.568, 1.067, 18.365], [8.375, 2.08, 19.573], [0.087, 9.674, 16.365], [8.024, 7.674, 12.855], [0.353, 4.219, 14.796], [9.806, 1.364, 15.419], [6.833, 1.705, 12.651], [9.714, 5.04, 12.718], [4.057, 7.861, 16.064], [1.816, 1.858, 15.81], [4.407, 1.594, 9.82], [2.649, 2.696, 13.696]]}, "structure_after_r2SCAN": {"cell_angstrom": [10.5, 10.5, 29.0], "elements": "Si Si O O O O Si Si O Si Si Si O O Si O O O O O Si Si Si O Si Si O O Si Si O Si O O O O O Si Si O O O O O O O O O O O Si O Si O O O Si O O O Si O O O O O O O O Si Si O O O O O Hf Hf Hf O O O Hf O O O O O Hf O Hf O Hf O O O O Hf O O Hf O Hf Hf Hf O O Hf Hf O Hf O O O O O Hf O O O O O Hf Hf Hf O Hf O Hf O O O O O O Hf O O O O O Hf O Hf O O B O B O Ce O B B O O Ce O O O O Ce Ce O O O", "tags": "1110111010001000001010101001111100010000111001100100101001011110011001011121111112121222212121211222122211121122221211122121211222111122222211211111111111111111111111", "positions_angstrom": [[0.649, 9.618, 10.037], [8.487, 0.658, 9.194], [1.243, 8.382, 9.16], [2.651, 1.291, 7.269], [7.857, 3.811, 15.931], [5.29, 7.988, 11.859], [3.932, 8.714, 12.318], [8.625, 1.405, 6.159], [6.444, 5.929, 11.089], [2.862, 2.906, 7.199], [1.826, 6.92, 8.552], [10.411, 3.842, 6.11], [2.619, 7.916, 11.765], [6.499, 3.457, 7.432], [7.624, 4.631, 7.477], [4.256, 3.054, 6.278], [7.015, 5.874, 6.653], [8.949, 10.359, 5.737], [2.069, 6.072, 9.92], [7.37, 8.236, 5.611], [8.004, 8.705, 13.865], [3.783, 0.12, 7.306], [4.081, 3.181, 9.938], [3.461, 9.398, 6.275], [6.735, 7.434, 11.529], [7.291, 8.768, 8.817], [8.755, 1.414, 7.802], [2.328, 5.722, 15.872], [6.284, 0.771, 13.784], [6.875, 4.622, 10.309], [7.933, 8.331, 15.416], [1.887, 6.504, 11.512], [2.096, 7.242, 5.406], [6.136, 8.044, 7.927], [7.091, 1.838, 5.673], [3.184, 9.297, 19.347], [9.135, 4.276, 7.022], [0.604, 6.722, 5.893], [6.324, 7.329, 6.463], [3.176, 3.6, 8.658], [10.076, 5.174, 16.957], [0.296, 6.416, 11.857], [8.375, 1.649, 10.449], [7.843, 4.937, 9.04], [9.776, 2.42, 5.527], [7.489, 8.116, 10.269], [1.775, 0.289, 10.181], [1.421, 3.504, 6.692], [3.222, 7.095, 7.729], [9.224, 2.491, 12.925], [3.409, 7.758, 6.251], [8.639, 8.682, 7.858], [8.035, 2.308, 11.876], [4.869, 7.239, 5.742], [3.935, 10.102, 11.504], [10.0, 7.893, 5.628], [8.78, 8.806, 6.209], [0.117, 9.16, 11.509], [7.026, 10.352, 9.065], [7.788, 3.896, 11.463], [2.399, 3.893, 12.488], [3.923, 0.042, 16.913], [3.35, 3.574, 11.263], [5.224, 0.85, 7.082], [3.758, 9.966, 8.767], [2.604, 5.514, 12.605], [5.572, 3.794, 9.916], [0.204, 5.249, 5.273], [0.657, 6.54, 7.51], [3.396, 0.236, 10.138], [5.748, 2.313, 6.56], [9.825, 10.293, 9.416], [1.828, 9.15, 15.361], [2.899, 7.56, 17.462], [7.286, 2.199, 23.267], [0.694, 0.23, 17.778], [0.59, 2.122, 13.971], [3.966, 4.019, 19.179], [9.596, 7.641, 19.175], [3.152, 5.824, 19.17], [5.621, 6.054, 15.225], [2.036, 5.704, 23.261], [1.516, 6.053, 17.656], [9.728, 2.202, 23.21], [9.311, 5.897, 14.805], [7.288, 5.698, 23.262], [2.03, 9.203, 23.265], [9.682, 7.454, 21.253], [8.433, 7.451, 22.84], [5.562, 4.23, 17.89], [5.846, 9.199, 21.74], [4.71, 0.831, 13.966], [8.434, 0.448, 22.842], [7.816, 4.697, 18.718], [6.959, 3.945, 21.45], [8.29, 9.294, 19.459], [5.698, 9.115, 19.514], [3.18, 0.45, 22.84], [4.432, 0.449, 21.255], [6.961, 0.446, 21.454], [1.487, 2.051, 17.617], [4.433, 7.448, 21.253], [3.18, 7.452, 22.837], [3.182, 3.951, 22.842], [9.675, 0.349, 19.14], [5.462, 7.754, 17.344], [3.234, 2.08, 18.804], [0.596, 5.704, 21.734], [7.045, 9.059, 17.901], [0.271, 2.174, 19.612], [5.846, 5.698, 21.739], [6.96, 7.45, 21.452], [4.432, 3.949, 21.257], [9.684, 0.45, 21.254], [6.975, 1.206, 15.147], [9.729, 5.703, 23.207], [9.797, 3.944, 18.887], [0.216, 7.713, 17.48], [3.897, 8.84, 13.922], [1.71, 7.454, 21.446], [1.711, 0.453, 21.449], [8.666, -0.146, 17.249], [5.845, 2.196, 21.74], [8.331, 1.876, 16.381], [0.594, 9.203, 21.735], [5.737, 2.201, 19.627], [4.204, 7.642, 19.06], [9.724, 9.203, 23.21], [0.597, 2.202, 21.737], [2.035, 2.203, 23.266], [0.117, 5.788, 19.479], [5.753, 5.628, 19.66], [0.273, 9.2, 19.708], [0.788, 3.689, 12.175], [4.471, 9.199, 23.208], [8.433, 3.947, 22.838], [4.477, 2.199, 23.214], [4.479, 5.703, 23.213], [7.282, 9.199, 23.273], [1.711, 3.952, 21.45], [8.029, 7.286, 17.948], [4.319, 0.301, 18.94], [9.683, 3.948, 21.252], [3.244, 0.162, 15.176], [6.927, 9.804, 13.382], [1.622, 4.014, 18.207], [6.464, 4.812, 18.787], [10.036, 2.651, 17.324], [0.022, 9.759, 12.724], [9.568, 9.232, 13.626], [7.354, 5.842, 16.252], [0.805, 0.298, 13.108], [10.007, 4.95, 15.61], [6.735, 1.638, 18.85], [6.277, 0.631, 18.033], [8.062, 1.976, 18.815], [-0.069, 9.477, 16.031], [7.75, 7.44, 12.812], [0.076, 3.985, 14.818], [9.784, 1.144, 15.225], [6.704, 1.696, 12.503], [9.642, 4.962, 12.815], [3.845, 7.146, 15.596], [1.855, 1.566, 15.674], [4.219, 1.597, 9.932], [2.533, 2.859, 13.68]]}, "run_times": ["melt and quench of 2 cells with the learned potential PET-MAD, 64 runs (166 atoms): 3,548 to 6,232 s each on 4 vCPUs (AMD EPYC, Intel Xeon).", "r²SCAN relaxation, 127 runs (166 atoms): 503 to 9,206 s each on 16 vCPUs (AMD EPYC, Intel Xeon).", "HSE06 single point, 4 runs (166 atoms): 653 to 1,732 s each on 16 vCPUs (AMD EPYC, Intel Xeon)."]}